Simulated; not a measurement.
{"formula": "CaRuF5", "space_group": "C2/c", "property": "band gap", "method": {"name": "HSE06, without phonons or spin–orbit coupling", "program": "dft", "known_error": "In our one test on a magnet of a 4d or 5d metal HSE06's gap was about 2 eV wider than the measured one, and in 44 magnetic insulators of 3d metals it missed by 0.7 eV on average."}, "notes": ["Whether the gap is direct is judged in the zone of the magnetic cell, which is twice as large as the crystal's primitive cell and folds its bands.", "Excitations within a partly filled d shell can absorb light far below this gap.", "An atomic sphere holds only a third to three quarters of a 4d or 5d ion's spin.", "The remaining notes are on the crystal's structure and ground state.", "r²SCAN can choose the wrong magnetic order, or give one to a crystal that really has none."], "caution": "The crystal's structure or ground state is in some doubt; see the notes after the results.", "values": {"band_gap_eV": 2.67, "gap_type": "indirect, but nearly direct", "least_direct_gap_eV": 2.69, "sizes_of_the_largest_moments_within_atomic_spheres_μB": {"Ru": 0.64}}, "structure": {"cell": {"a": 9.15, "b": 6.576, "c": 7.714, "beta": 114.95}, "sites": [["Ca", "4e", 0, 0.4579, 0.25], ["Ru", "4a", 0, 0, 0], ["F", "4e", 0, 0.1017, 0.25], ["F", "8f", 0.0106, 0.2995, 0.9697], ["F", "8f", 0.2351, 0.0201, 0.6216]], "relaxed_in": "r²SCAN", "starting_structure": "a calculated one from the Open Quantum Materials Database"}, "ground_state": {"method": "r²SCAN", "program": "dft", "energy_above_hull_meV_per_atom": 35, "band_gap_eV": 0.81, "magnetic_order": "antiferromagnetic"}, "notes_on_the_results": {"notes": ["The remaining notes are on the crystal's structure and ground state.", "The crystal's relaxation moved far from the starting structure.", "The ground state leaves out spin–orbit coupling, which is strong on Ru, and can change or remove the moments, and with them the order and any gap."]}, "run_times": {"this_property": ["HSE06 single point with band energies (28 atoms, 24 k-points, bands at 6 k-points, spin-polarised): 96 s on 16 vCPUs (AMD EPYC)."]}}